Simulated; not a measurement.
{"formula": "TlMnGaSe3", "space_group": "P2_1/m", "property": "Bader charges", "method": {"name": "r²SCAN+rVV10, with Bader's analysis of the density", "program": "our DFT code", "known_error": "In our tests on over 100 crystals, our DFT code's and VASP's mean charges of an element differed by 0.01 e in the median, and by about 0.3 e at most, in perchlorates, where our DFT code's match a calculation with all the electrons."}, "notes": ["Sites are numbered by element in the order of the structure's list, and are given only where an element's atoms differ by 0.05 e or more.", "A Bader charge is not an oxidation state: in a salt it's usually smaller, and in an alloy it also counts how the atoms share the space.", "Our own script averages the atoms' charges, and gives any maximum of the density on a bond between two like atoms of a non-metal or metalloid to those atoms.", "The values leave out spin–orbit coupling.", "The remaining notes are on the crystal's structure and ground state.", "Without a U, the gap in r²SCAN+rVV10 of a compound with moments on an open d shell can be several times too narrow.", "r²SCAN+rVV10 can choose the wrong magnetic order, or give one to a crystal that really has none."], "structure": {"cell": {"a": 7.851, "b": 3.819, "c": 11.16, "beta": 111.44}, "sites": [["Tl", "2e", 0.0055, 0.25, 0.2156], ["Mn", "2e", 0.564, 0.25, 0.4038], ["Ga", "2e", 0.4559, 0.25, 0.8693], ["Se", "2e", 0.2379, 0.25, 0.6619], ["Se", "2e", 0.3342, 0.25, 0.0508], ["Se", "2e", 0.6848, 0.25, 0.6441]], "relaxed_in": "r²SCAN+rVV10", "starting_structure": "a calculated one from the Alexandria database"}, "values": {"mean_charges_e": {"Tl": 0.55, "Mn": 1.13, "Ga": 1.04, "Se": -0.9}, "charges_of_unlike_sites_e": {"Se1": -0.87, "Se2": -0.79, "Se3": -1.06}, "mean_basin_volumes_Å3": {"Tl": 32.2, "Mn": 13.3, "Ga": 13.9, "Se": 32.1}}, "ground_state": {"method": "r²SCAN+rVV10", "program": "our DFT code", "energy_above_hull_meV_per_atom": 86, "magnetic_order": "antiferromagnetic"}, "run_times": {"this_property": ["Our DFT code, r²SCAN+rVV10 single point with Bader charges (12 atoms, 120 k-points, spin-polarised): 34 s on 16 vCPUs (AMD EPYC)."]}}